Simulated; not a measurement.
{"formula": "CuNiF4", "space_group": "P2_1/c", "property": "magnetic ground state among collinear orders", "method": {"name": "r²SCAN+U (U = 3 eV on Cu and 2.4 eV on Ni)", "program": "dft", "known_error": "On oxides and halides with a U in our tests, it told rightly whether a magnet has a net moment or is an antiferromagnet in 158 of 184, missed measured ordered moments by 0.3 μB on average, and gave an order to 10 of 11 that really have none. Its competing phases and elements may have used one too. Put on one zero, their energies agreed within 0.13 meV per atom in nine of ten, but about one magnetic run in fifty ended in another state."}, "notes": ["The moments are spins alone, and a site's is that within a sphere whose radius is about 0.4 of its atom's shortest bond.", "A label such as F2 counts that element's sites, in the structure's order.", "In our tests on five chlorides and bromides, the gap in r²SCAN with a U was up to 1.5 eV too narrow. We have tested no fluoride, whose gap may be several eV too narrow.", "Where Cu is beyond divalent, the gap and the moments can be false: r²SCAN with a U gave both to LaCuO₃, whose films are paramagnetic metals (Wang et al., arXiv:2504.07369, 2025)."], "caution": "Some of these results are doubtful; see the notes after them.", "values": {"magnetic_order": "antiferromagnetic", "kind_of_order_is_decided_in_this_method": true, "net_moment_μB_per_formula_unit": 0.0, "site_moments_μB": {"Cu": [0.8, -0.8], "Ni": [1.74, -1.74], "F2": [0.03, -0.03]}, "list_of_orders": [{"order": "the ground state's order (spins opposed in none of the Cu–Ni pairs at 3.19 Å, all at 3.58 Å and all of the Cu–Cu pairs at 3.65 Å)", "energy_meV_per_magnetic_atom": -19.2}, {"order": "spins opposed in half of the Cu–Ni pairs at 3.19 Å, all at 3.58 Å and half of the Cu–Cu pairs at 3.65 Å", "energy_meV_per_magnetic_atom": -17.0}, {"order": "Cu opposed to Ni (spins opposed in all of the Cu–Ni pairs at 3.19 Å, all at 3.58 Å and none of the Cu–Cu pairs at 3.65 Å)", "energy_meV_per_magnetic_atom": -14.5}, {"order": "parallel spins", "energy_meV_per_magnetic_atom": 0}]}, "structure": {"cell": {"a": 5.489, "b": 4.601, "c": 5.678, "beta": 110.64}, "sites": [["Cu", "2a", 0, 0, 0], ["Ni", "2d", 0.5, 0, 0.5], ["F", "4e", 0.1594, 0.2061, 0.3758], ["F", "4e", 0.3461, 0.6972, 0.6622]], "relaxed_in": "r²SCAN+U (U = 3 eV on Cu and 2.4 eV on Ni)", "starting_structure": "a guess, made by putting other elements into another crystal's structure, and relaxing or resizing it with learned potentials"}, "ground_state": {"method": "r²SCAN+U", "program": "dft", "energy_above_hull_meV_per_atom": 1}, "notes_on_the_results": {"notes": ["By their coarse meshes of k-points, the list's energies can be several meV off.", "Spins are parallel out to 3.18 Å, and opposed in all of the Cu–Ni pairs at 3.58 Å and in all of the Cu–Cu pairs at 3.65 Å. The spins form alternating (010) layers, 2.3 Å apart.", "This is the lowest state found from 21 collinear starts. The list's distances and energies, per Cu or Ni atom, are from rougher runs with fewer k-points, on the structure relaxed from parallel spins. With the two compared states relaxed and with the full k-points, this state lies 19.8 meV per Cu or Ni atom below parallel spins. The list leaves out further states, from −12.6 up.", "The electrons with a U may settle in several states, and this is the lowest that a search found in this cell."]}}